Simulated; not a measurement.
{"formula": "Zr2PdSb3", "space_group": "P-4m2", "property": "surface energy and work function", "of": {"face": "(1 0 1)", "terminations": ["half a plane of Sb, with Sb at 0.94 Å and Pd at 1.37 Å beneath it as cut", "half a plane of Sb, with Sb at 0.43 Å and Zr at 1.28 Å beneath it as cut"]}, "method": {"name": "r²SCAN on a slab", "program": "dft", "known_error": "In our r²SCAN tests, work functions were 0.2 eV too low on average and up to 0.7 (37 faces of 16 crystals), and five elements' mean surface energies within 21% of measurement; compounds' are untested."}, "notes": ["The surface stress is rough: in our test on one face of a metal, it went from 0.8 to 1.9 N/m with the mesh and the thickness.", "The cut leaves half of one plane on each side, and a face that ends in a whole plane can have very different values.", "The cut breaks 14.6 Zr–Sb (2.97 to 3.10 Å), 5.3 Pd–Sb (2.79 Å) and 2.7 Zr–Pd (3.01 Å) bonds per nm², for the two new faces together.", "The slab's two sides differ, so its energy and stress are their means, and any pair of numbers is in the order of the terminations.", "The slab is bare and stoichiometric. A learned potential (PET-OMat) chose its cut and starting positions, from which r²SCAN relaxed it, with its middle held. A reconstruction may have been missed, and no other thickness was tried.", "The values leave out spin–orbit coupling."], "caution": "Some of these results are doubtful; see the notes after them.", "values": {"mean_surface_energy_J_per_m2": 1.15, "work_function_eV": [4.57, 4.65], "mean_tensile_surface_stress_averaged_over_directions_N_per_m": 1.2, "outer_atoms_move_out_from_slab_middle_A": [{"Sb": -0.23}, {"Sb": -0.06}]}, "structure": {"cell": {"a": 3.949, "c": 8.665}, "sites": [["Zr", "2g", 0, 0.5, 0.2622], ["Pd", "1a", 0, 0, 0], ["Sb", "1b", 0.5, 0.5, 0], ["Sb", "2g", 0, 0.5, 0.6196]], "relaxed_in": "r²SCAN", "starting_structure": "a calculated one from the Materials Project", "slab": {"atoms": 48, "thickness_A": 14.4, "surface_cell": {"a": 7.9, "b": 9.52, "gamma": 90.0}}}, "ground_state": {"method": "r²SCAN", "program": "dft", "energy_above_hull_meV_per_atom": 87, "magnetic_order": "none"}, "notes_on_the_results": {"notes": ["Relaxing forms new Pd–Sb bonds of 2.66 Å in place of severed ones.", "It moves Sb atoms by up to 1.6 Å, so the values are of a face that has rearranged, and may no longer end as it was cut.", "Another cut of this face gives 1.18 J/m², as the mean of its two sides."]}, "run_times": {"this_property": ["The learned potential PET-OMat, first guess at the structure, which DFT may not use (6 atoms): 9 s on 4 vCPUs (AMD EPYC).", "The learned potential PET-OMat, screening and relaxations of candidate slabs, 3 runs (at most 112 atoms): from 60 s (1 face) to 3.5 min (12 faces) on 16 vCPUs (AMD EPYC), summing to 5.6 min.", "r²SCAN relaxation in a fixed cell, 5 runs (cell with vacuum): from 15 s (12 atoms, 100 k-points, 4 steps) to 2.0 min (48 atoms, 30 k-points, 5 steps) on 16 vCPUs (AMD EPYC), summing to 6.2 min.", "r²SCAN single point, 4 runs: from 45 s (6 atoms, 1,568 k-points) to 76 s (6 atoms, 1,596 k-points) on 4 vCPUs (AMD EPYC), summing to 3.7 min.", "r²SCAN single point, 6 runs: from 33 s (12 atoms, 798 k-points) to 2.1 min (48 atoms, 56 k-points, cell with vacuum) on 16 vCPUs (AMD EPYC), summing to 6.8 min.", "Together these used 5.2 vCPU-hours.", "These runs were for 5 cuts of its faces together."]}}